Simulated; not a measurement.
{"formula": "BaAgNpO5", "space_group": "C2/c", "property": "refractive index and optical absorption", "method": {"name": "r²SCAN with spin–orbit coupling, by independent particles, with the shift that would give HSE06's gap without the coupling, and without excitons, local fields or phonons", "program": "dft", "known_error": "In our tests it missed 15 measured gaps of compounds of Tl, Pb or Bi by 0.4 eV on average, mostly too low, and eight refractive indices were 4% too high."}, "notes": ["Each transition is smeared by 0.1 eV, which limits how well an onset is placed.", "The remaining notes are on the crystal's structure and ground state.", "Where empty 5f levels set the gap, that in r²SCAN can be far narrower than a hybrid functional's, and we haven't tested it against measurement.", "With spin–orbit coupling a gap in r²SCAN is usually too narrow, so it needn't be nearer the real one than the gap without."], "caution": "Some of these results are doubtful; see the notes after them.", "values": {"refractive_index_at_long_wavelengths": 2.15, "electronic_permittivity": 4.63, "refractive_index_at_589_nm": 2.37, "refractive_index_at_589_nm_by_polarisation": {"at 15° from a": 2.26, "at 41° from c": 2.4, "along b": 2.44}, "birefringence_at_long_wavelengths": 0.079, "birefringence_at_589_nm": 0.183, "abbe_number": null, "onset_of_direct_absorption_at_1_per_μm_eV": 2.27, "onset_above_band_gap_eV": 0.04, "onset_of_direct_absorption_at_10_per_μm_eV": 2.96, "direct_absorption_at_589_nm_per_μm": 0, "efficiency_of_an_ideal_solar_cell_0.5_μm_thick_by_direct_absorption_percent": 16.4}, "structure": {"cell": {"a": 7.8, "b": 9.948, "c": 8.154, "beta": 116.14}, "sites": [["Ag", "4e", 0, 0.0178, 0.25], ["Ba", "4e", 0, 0.4283, 0.25], ["Np", "4c", 0.25, 0.25, 0], ["O", "4e", 0, 0.7038, 0.25], ["O", "8f", 0.0939, 0.2005, 0.1133], ["O", "8f", 0.2194, 0.4444, 0.0614]], "relaxed_in": "r²SCAN", "starting_structure": "a calculated one from the Alexandria database"}, "ground_state": {"method": "r²SCAN", "program": "dft", "energy_above_hull_meV_per_atom": 97, "magnetic_order": "none"}, "notes_on_the_results": {"notes": ["Every transition is moved up by 1.56 eV, which without the coupling would make the least direct gap 2.43 eV, as in HSE06. The coupling narrows r²SCAN's least direct gap by 0.16 eV, to 0.72 eV, which the shift makes 2.27 eV. It narrows r²SCAN's band gap by 0.18 eV, and the same change turns the 2.41 eV in HSE06 into 2.23 eV.", "The polarisations' onsets lie close together: their spread, from where one reaches 1 per μm to where all do, is 0.01 eV.", "Up to 9 eV, the mean ε₂, smoothed by 0.1 eV, has peaks of 0.89 at 2.4 eV, 3.5 at 3.8 eV, 2.6 at 5.0 eV and 4.0 at 8.0 eV.", "The mean index rises by 0.0593 from 656 to 486 nm, for an Abbe number of 23.1, which doesn't count, since the crystal absorbs at or near those wavelengths.", "Sunlight (AM1.5G) offers 10.1 mA/cm² above the band gap of 2.23 eV, of which a film 500 nm thick on a mirror, with no reflection at its front, absorbs 9.2. With only the radiative loss of a perfect absorber with that gap, a film's efficiency would be 16.4%. That is as uncertain as the absorption near the edge.", "Without the coupling, by the same functional and shift, absorption would reach 1 per μm at 2.46 eV, which is 0.05 eV above its band gap of 2.41 eV; the spread between polarisations would be 0.58 eV; the index at 589 nm would be 2.30; a film's efficiency would be 11.0%.", "With an empty 5f shell, the real absorption can begin far under HSE06's gap. UO₃'s begins about 1 eV under it (Wei et al., Chem. Sci. 16, 6744, 2025), and uranyl salts absorb from 2.5 eV (Skrodzki et al., Sci. Rep. 8, 11629, 2018), though our HSE06 gives UO₂F₂ a gap of 5.0 eV. The shift exceeds the unshifted direct gap with the coupling, so the strength of the absorption near the edge is uncertain. r²SCAN misplaces the f levels of Np, so the transitions from or to them are unreliable.", "HSE06's own gap with the coupling is 2.09 eV, where this spectrum takes 2.23."]}, "run_times": {"this_property": ["r²SCAN single point (16 atoms, 36 k-points): 20 s on 4 vCPUs (Intel Xeon).", "HSE06 single point with band energies (16 atoms, 63 k-points, bands at 6 k-points): 6.7 min on 16 vCPUs (Intel Xeon).", "r²SCAN+SOC single point with band energies (16 atoms, 63 k-points, with a search for the band edges over many further k-points): 9.9 min on 16 vCPUs (Intel Xeon).", "r²SCAN+SOC ground state and band symmetries (16 atoms, 4×4×4 k-mesh): 88 s on 16 vCPUs (Intel Xeon).", "r²SCAN+SOC single point with independent-particle optics (16 atoms, 180 k-points, 1,440-point k-mesh for the optics, 182 empty bands): 55 min on 32 vCPUs (Intel Xeon).", "r²SCAN single point with independent-particle optics, 2 runs (16 atoms, 91 empty bands): 5.7 min (144 k-points, k·p interpolation between the k-points) and 7.6 min (180 k-points, 1,440-point k-mesh for the optics) on 16 vCPUs (Intel Xeon).", "Together these used 38 vCPU-hours."]}}